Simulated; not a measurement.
{"formula": "Rb2BaZn2O4", "space_group": "C2/m", "property": "Bader charges", "method": {"name": "r²SCAN, with Bader's analysis of the density", "program": "our DFT code", "known_error": "In our tests on over 100 crystals, our DFT code's and VASP's mean charges of an element differed by 0.01 e in the median, and by about 0.3 e at most, in perchlorates, where our DFT code's match a calculation with all the electrons."}, "notes": ["A Bader charge is not an oxidation state: in a salt it's usually smaller, and in an alloy it also counts how the atoms share the space.", "Our own script averages the atoms' charges, and gives any maximum of the density on a bond between two like atoms of a non-metal or metalloid to those atoms.", "The remaining notes are on the crystal's structure and ground state.", "The gap of an oxide of Zn, Cd, In or tetravalent Sn in r²SCAN is often half the real one."], "values": {"mean_charges_e": {"Rb": 0.82, "Ba": 1.52, "Zn": 1.15, "O": -1.36}, "mean_basin_volumes_Å3": {"Rb": 27.1, "Ba": 23.6, "Zn": 13.3, "O": 16.8}}, "structure": {"cell": {"a": 12.771, "b": 3.766, "c": 9.623, "beta": 132.02}, "sites": [["Rb", "4i", 0.1572, 0, 0.7603], ["Ba", "2a", 0, 0, 0], ["Zn", "4i", 0.357, 0, 0.6286], ["O", "4i", 0.2316, 0, 0.3623], ["O", "4i", 0.4525, 0, 0.1482]], "relaxed_in": "r²SCAN", "starting_structure": "a calculated one from the Alexandria database"}, "ground_state": {"method": "r²SCAN", "program": "our DFT code", "energy_above_hull_meV_per_atom": 41, "magnetic_order": "none"}, "run_times": {"this_property": ["Our DFT code, r²SCAN single point with Bader charges (9 atoms, 240 k-points): 26 s on 4 vCPUs (Intel Xeon)."]}}